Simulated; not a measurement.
{"formula": "RbAg2PSe4", "space_group": "I-42m", "property": "band gap", "method": {"name": "HSE06, without phonons or spin–orbit coupling, but for the values that name the coupling", "program": "dft", "known_error": "In our tests on 80 compounds of Cu or Ag, HSE06 missed the measured gap by 0.35 eV on average, and was usually too narrow."}, "notes": ["Coordinates of k are in the reciprocal axes of the conventional cell."], "values": {"band_gap_eV": 1.3, "gap_type": "indirect", "valence_top_at": "zone-boundary point k = (0, 0, 1)", "conduction_bottom_at": "Γ", "least_direct_gap_eV": 1.76, "least_direct_gap_at": "zone-boundary point k = (0, 0, 1)", "band_gap_with_spin_orbit_eV": 1.29}, "structure": {"cell": {"a": 6.987, "c": 8.528}, "sites": [["Rb", "2a", 0, 0, 0], ["Ag", "4d", 0, 0.5, 0.25], ["P", "2b", 0, 0, 0.5], ["Se", "8i", 0.186, 0.186, 0.3546]], "relaxed_in": "r²SCAN+rVV10", "starting_structure": "a calculated one, made by putting other elements into a structure from the Materials Project or the Crystallography Open Database and relaxing it with the learned potential PET-OMat"}, "ground_state": {"method": "r²SCAN+rVV10", "program": "dft", "energy_above_hull_meV_per_atom": 14, "band_gap_eV": 0.71, "magnetic_order": "none"}, "notes_on_the_results": {"notes": ["The gap with spin–orbit coupling is HSE06's, less the 0.01 eV that the coupling takes from the gap in r²SCAN on this structure."]}, "run_times": {"this_property": ["HSE06 single point (8 atoms, 4×4×4 k-mesh): 16 s on 16 vCPUs (AMD EPYC).", "r²SCAN single point, 2 runs (8 atoms): 9 s (75 k-points) and 14 s (192 k-points) on 4 vCPUs (Intel Xeon).", "r²SCAN single point with band energies, 2 runs (8 atoms, 5×5×5 k-mesh): 11 s (bands at 6 k-points) and 21 s (bands at 59 k-points) on 4 vCPUs (Intel Xeon).", "r²SCAN+SOC single point with band energies (8 atoms, 4×4×4 k-mesh, with a search for the band edges over many further k-points): 23 s on 16 vCPUs (Intel Xeon).", "Together these used 14 vCPU-minutes.", "Of these, the runs added for a study of the band edges with spin–orbit coupling (methods run: r²SCAN, r²SCAN+SOC) used 9.8 vCPU-minutes.", "A calculation may also rest on runs that weren't added for it."]}}